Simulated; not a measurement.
{"formula": "CdZnAsBr", "space_group": "R3m", "property": "band gap", "method": {"name": "HSE06, without phonons or spin–orbit coupling, but for the values that name the coupling", "program": "dft", "known_error": "In our tests on 27 semiconductors to which it gave under 1 eV, HSE06 missed the measured gap by 0.2 eV on average."}, "notes": ["The change that spin–orbit coupling makes to the gap is from HSE06 made self-consistent with it.", "In our tests on 16 gaps under 4 eV, HSE06 with the coupling was 0.2 eV narrower than measured on average, and it can be 1 eV narrower in an ionic crystal."], "caution": "The crystal's structure or ground state is in some doubt; see the notes after the results.", "structure": {"cell": {"a": 4.151, "c": 21.685}, "sites": [["Cd", "3a", 0, 0, 0], ["Zn", "3a", 0, 0, 0.4533], ["As", "3a", 0, 0, 0.1165], ["Br", "3a", 0, 0, 0.5996]], "relaxed_in": "r²SCAN+rVV10", "starting_structure": "a calculated one from the Alexandria database"}, "values": {"band_gap_eV": 0.37, "gap_type": "direct", "valence_top_at": "Γ", "conduction_bottom_at": "Γ", "least_direct_gap_eV": 0.37, "band_gap_with_spin_orbit_eV": 0.26, "least_direct_gap_with_spin_orbit_eV": 0.26}, "ground_state": {"method": "r²SCAN+rVV10", "program": "dft", "energy_above_hull_meV_per_atom": 61, "band_gap_eV": 0.0, "magnetic_order": "none"}, "notes_on_the_results": {"notes": ["The remaining notes are on the crystal's structure and ground state.", "The crystal's strongest bonds, judged by their lengths, formed layers before its relaxation, and now form a three-dimensional network.", "The ground state's bands, in r²SCAN+rVV10, touch or overlap only slightly, and that functional can close a real gap."]}, "run_times": {"this_property": ["HSE06 single point with band energies, 2 runs (4 atoms, 196 k-points): 26 s (bands at 2 k-points) and 41 s (bands at 3 k-points) on 16 vCPUs (Intel Xeon).", "r²SCAN+SOC single point with band energies (4 atoms, 256 k-points, with a search for the band edges over many further k-points): 10 s on 16 vCPUs (Intel Xeon).", "HSE06+SOC single point with band energies, 2 runs (4 atoms, 196 k-points): 2.2 min (bands at 1 k-point) and 3.5 min (bands at 2 k-points) on 16 vCPUs (Intel Xeon).", "r²SCAN single point, 2 runs (4 atoms): 6 s (108 k-points) and 27 s (2,048 k-points) on 4 vCPUs (Intel Xeon).", "r²SCAN single point with band energies, 2 runs (4 atoms, 500 k-points): 15 s (bands at 15 k-points) and 19 s (bands at 213 k-points) on 4 vCPUs (Intel Xeon).", "r²SCAN single point with band energies (4 atoms, 500 k-points, bands at 739 k-points): 6 s on 16 vCPUs (AMD EPYC).", "Together these used 2.0 vCPU-hours."]}}